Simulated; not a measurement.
{"material": "amorphous Sn₅₂Ga₂₇In₁₁Zn₁₀ oxide", "nominal_atomic_percent": {"Ga": 9.96, "In": 4.06, "O": 63.1, "Sn": 19.19, "Zn": 3.69}, "how_its_cells_were_made": "The learned potential PET-MAD-S 1.6 cooled 6 melts of about 99 atoms (starting temperature 3100 to 3800 K) at 69 to 84 K/ps, with its pressure corrected to DFT's, to 45% of their starting temperature, and then to 300 K in a few ps. VASP, in r²SCAN+rVV10 without spin, then relaxed each glass's atoms and volume at 0 K. Springs kept the hot anions from pairing. So fast a quench leaves more disorder than a real glass has, and the composition may really crystallise or unmix.", "cell": "Number 2 of 6. One cell's values scatter about the glass's.", "atoms_in_the_cell": {"Ga": 10, "In": 4, "O": 62, "Sn": 19, "Zn": 3}, "structure": {"method": "A learned potential's quench, last relaxed in r²SCAN+rVV10 by our DFT code.", "cubic_cell_side_angstrom": 10.639, "positions_angstrom": {"Ga": [[0.15, 0.44, 7.48], [2.91, 2.15, 6.37], [0.64, 2.98, 8.6], [5.96, 2.7, 5.28], [5.77, 5.44, 10.23], [8.65, 0.4, 9.56], [8.51, 3.27, 7.05], [4.11, 9.24, 2.51], [0.91, 8.9, 9.31], [3.45, 6.6, 1.47]], "In": [[3.86, 7.65, 8.17], [9.65, 6.17, 7.89], [6.57, 5.45, 7.08], [4.53, 10.26, 5.41]], "O": [[7.58, 1.9, 9.93], [7.15, 1.42, 2.17], [4.17, 8.28, 0.91], [5.15, 0.14, 10.58], [8.45, 2.26, 5.39], [8.62, 7.59, 5.57], [9.88, 4.17, 3.91], [10.16, 0.14, 5.78], [6.56, 3.38, 6.89], [2.24, 6.49, 8.2], [1.96, 3.65, 2.0], [4.17, 2.54, 4.87], [0.43, 9.04, 3.94], [1.15, 9.36, 0.62], [4.0, 0.24, 3.28], [2.6, 5.37, 4.82], [9.28, 0.4, 0.75], [2.39, 1.4, 10.48], [1.72, 4.13, 9.7], [3.14, 3.75, 7.18], [6.52, 9.3, 1.92], [0.42, 6.64, 6.0], [0.57, 9.16, 7.43], [1.7, 2.14, 4.76], [10.48, 2.5, 10.24], [5.74, 6.32, 5.36], [4.35, 2.67, 1.73], [4.6, 2.53, 9.72], [1.62, 1.57, 7.75], [1.45, 0.94, 2.39], [1.62, 6.45, 1.09], [6.24, 0.87, 5.27], [0.29, 4.46, 7.5], [6.7, 4.08, 0.6], [6.74, 3.63, 3.83], [7.86, 9.62, 4.11], [9.4, 3.11, 1.73], [2.76, 9.38, 9.0], [8.46, 4.41, 8.73], [9.6, 5.36, 0.63], [6.23, 8.99, 6.2], [5.41, 8.81, 8.8], [7.75, 6.96, 8.1], [6.66, 6.88, 0.35], [10.58, 7.31, 9.41], [9.35, 8.45, 1.82], [4.58, 5.92, 2.78], [8.6, 5.02, 6.25], [2.28, 10.25, 5.34], [4.1, 0.81, 7.18], [3.26, 7.88, 6.08], [0.08, 6.4, 3.13], [7.73, 6.41, 3.25], [9.66, 2.04, 7.83], [10.52, 10.58, 9.3], [5.2, 5.92, 8.55], [9.46, 0.86, 3.4], [4.02, 5.27, 0.26], [8.19, 10.51, 7.57], [7.73, 9.4, 9.83], [5.02, 8.49, 4.0], [2.72, 7.92, 3.0]], "Sn": [[0.6, 0.76, 0.53], [1.31, 8.49, 5.75], [1.96, 5.21, 6.68], [3.69, 0.58, 9.14], [0.2, 4.63, 2.11], [8.27, 10.2, 2.23], [3.13, 3.41, 0.2], [3.08, 2.11, 3.19], [5.98, 8.82, 0.11], [8.45, 2.67, 3.4], [5.96, 1.95, 0.59], [0.71, 8.08, 2.15], [8.71, 3.57, 10.51], [3.94, 6.75, 4.48], [6.92, 7.88, 4.56], [0.69, 0.45, 4.2], [7.23, 8.8, 7.92], [9.43, 6.01, 4.66], [8.13, 0.29, 5.59]], "Zn": [[6.29, 5.09, 2.69], [1.28, 5.98, 9.87], [8.41, 6.86, 1.26]]}}, "density": {"method": "The volume that VASP's r²SCAN+rVV10 gave after the learned potential's quench.", "known_error": "It was 4% from the measured density (root mean square) in 45 oxide glasses and dense films.", "g_per_cm3": 6.34}, "thermal_conductivity": {"method": "Calculated by the harmonic theory of Allen and Feldman, in r²SCAN+rVV10 without spin, by our plane-wave PAW DFT code. That relaxed the cell's atoms again at its volume, to 0.003 eV/Å, and found its force constants by perturbation theory, at 500 eV and Γ. They were interpolated to 4×4×4 wavevectors, with the long-ranged forces of the Born charges. A mode's diffusivity sums its couplings to the others by the heat flux, and we gave that sum's delta function a Gaussian's standard deviation of 1.1 meV, which is four spacings of the lower half of the modes. The modes have Bose–Einstein statistics, and the structure is frozen at every temperature. Anharmonicity, the long free paths of sound waves, any electrons' heat and a film's interfaces are left out.", "known_error": "It usually reads low, and it failed its check on films. For about 55 bulk oxide glasses at room temperature, it gave a median 0.8 of the measured value, and 0.65 to 1.1 for eight in ten. About a quarter of those were measured as diffusivities, which we multiplied by our own heat capacities. For 19 oxide and nitride films the median was 0.8 too, but that range was 0.5 to 1.6, and it predicted the changes between one laboratory's films no better than assuming none. In–Zn and In–Ga–Zn oxides read 0.45 to 0.75, and no oxide of Hf or Zr could be checked. Other temperatures are nearly unchecked, and the cold values can be much lower still, as Si₃N₄'s was at 100 K.", "at_300_k_w_per_m_k": 0.828, "along_x_y_and_z_at_300_k_w_per_m_k": [0.792, 0.805, 0.886], "by_temperature_w_per_m_k": {"100 K": 0.439, "150 K": 0.591, "200 K": 0.698, "250 K": 0.774, "300 K": 0.828, "400 K": 0.894, "500 K": 0.931, "600 K": 0.953}}, "dielectric_response": {"method": "Perturbation theory in r²SCAN+rVV10 by our DFT code, on a shifted 2×2×2 mesh, with the ions' part from the harmonic modes at Γ. One soft mode can dominate that part in a cell.", "known_error": "These weren't themselves checked against measurements. In 356 oxide cells both constants were a median 2% above those of a method in VASP, whose static constant erred by about 25% against measured oxides. That one was 1.6 to 1.8 times too high for five of nine films with much La or Zr, and only 0.4 to 0.6 of the four highest measured constants, those of Nb₂O₅, SrTa₂O₆, LaLuO₃ and a bismuth borate.", "electronic_dielectric_constant": 4.19, "static_dielectric_constant": 15.9, "mean_born_charges_e": {"Ga": 3.11, "In": 3.37, "O": -2.07, "Sn": 4.06, "Zn": 2.2}}, "run_times": ["r²SCAN+rVV10 relaxation, perturbation theory with a field and Allen–Feldman sums in our DFT code (98 atoms): 626 s on 16 vCPUs (AMD EPYC)."]}